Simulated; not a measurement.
{"formula": "Tl2PbRh2O6", "space_group": "C2/m", "property": "band gap", "method": {"name": "HSE06, without phonons or spin–orbit coupling, but for the values that name the coupling", "program": "dft", "known_error": "In our tests on 13 compounds of Ru, Rh or Os without moments, to which it gave under 2.3 eV, HSE06's gap was always wider than the measured one, by 0.35 eV on average."}, "notes": ["The change that spin–orbit coupling makes to the gap is from HSE06 made self-consistent with it.", "Coordinates of k are in the reciprocal axes of the conventional cell."], "structure": {"cell": {"a": 5.555, "b": 9.674, "c": 6.638, "beta": 107.3}, "sites": [["Tl", "4g", 0, 0.169, 0], ["Pb", "2c", 0, 0, 0.5], ["Rh", "4h", 0, 0.3341, 0.5], ["O", "4i", 0.3012, 0, 0.3391], ["O", "8j", 0.2353, 0.1792, 0.6622]], "relaxed_in": "r²SCAN", "starting_structure": "a calculated one from the Alexandria database"}, "values": {"band_gap_eV": 1.79, "gap_type": "direct", "valence_top_at": "zone-boundary point k = (0, 0, 0.5)", "conduction_bottom_at": "zone-boundary point k = (0, 0, 0.5)", "least_direct_gap_eV": 1.79, "band_gap_with_spin_orbit_eV": 1.69, "gap_type_with_spin_orbit": "indirect", "least_direct_gap_with_spin_orbit_eV": 1.76}, "ground_state": {"method": "r²SCAN", "program": "dft", "energy_above_hull_meV_per_atom": 53, "band_gap_eV": 0.78, "band_gap_with_spin_orbit_eV": 0.71, "magnetic_order": "none"}, "notes_on_the_results": {"notes": ["The conduction bands are as low at a point near k = (0.61, 0, −0.02), to within 0.01 eV.", "The coupling changes the ground state's gap by at most a third, and on average narrows its direct gaps by under a third of the least one, so the bands are taken not to be inverted by it."]}, "run_times": {"this_property": ["HSE06 single point with band energies, 2 runs (11 atoms): 10 s (4×4×4 k-mesh, bands at 6 k-points) and 46 s (100 k-points, bands at 10 k-points) on 16 vCPUs.", "HSE06+SOC single point with band energies (11 atoms, 4×4×4 k-mesh, bands at 2 k-points): 4.8 min on 16 vCPUs (Intel Xeon).", "Together these used 91 vCPU-minutes."]}}